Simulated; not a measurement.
{"material": "GaN with Sr on 12.5% of the cation sites and Ti on 12.5% of the cation sites, stress-free", "wanted": "its permittivity, stiffness and piezoelectric constants", "series": ["GaN with 6 X on cation sites and 6 Ti on cation sites, in a cell of 48 formula units, stress-free: the element X changes", "GaN with n Sr on cation sites and n Ti on cation sites, in a cell of 48 formula units, stress-free: the number n changes", "GaN with 6 Sr on cation sites and 6 X on cation sites, in a cell of 48 formula units, stress-free: the element X changes"], "method": "Plane-wave PAW DFT in our DFT code, at 0 K, in a neutral periodic cell of 48 formula units, Ga36Sr6Ti6N48, with a smooth cutoff centred at 570 eV (510 in HSE06). Structures were searched with the learned potential PET-MAD, and relaxed on the forces of r²SCAN+rVV10. The cations are in one fixed quasi-random arrangement. The cell's a and c are relaxed, and it keeps its hexagonal shape. Values in r²SCAN, PBEsol, LDA and HSE06 are each relaxed again in that functional, on its own lattice. Gaps are between the last filled and the first empty level on four k-points that include Γ, after a search for lower electronic states. Optical permittivities and Born charges are by perturbation theory, on k-points that our DFT code refines. The ions' harmonic response, the stiffness and the Berry phases are by finite differences on a shifted 2×2×2 k-mesh, and in HSE06 on those four points.", "definitions": "Permittivities are relative and at fixed strain, stiffnesses are at fixed field, and piezoelectric constants are the proper ones. All are those of one domain, with no part from moving walls, hopping defects or a change of phase. Axis 3 is c, from a cation to the anion that it bonds along c, and the tensors are averaged about it. d33f = e33/C33 and e31f = e31 − e33·C13/C33 are a clamped film's, kt² = e33²/(e33² + ε₀·ε33·C33), and the sound speed is the longitudinal one at open circuit. The effective polar frequency is that at which one vibration with all the Born charges' strength would give the ions' part of the permittivity. The shifts are means along axis 3, for a field or a strain along it, and linearity is tested only there. Coordinations are Hoppe's effective ones.", "known_errors": ["Mean errors of r²SCAN+rVV10 against measurements at room temperature, with marks that were set beforehand: undoped wurtzites' stiffness, 5% on 15 values (mark 10%); undoped wurtzites' piezoelectric constants, 17% on 6 values (mark 20%); undoped wurtzites' static permittivity, 8% on 5 values (mark 15%); d33 in wurtzite alloys other than AlScN, 57% on 4 values (mark 30%), which misses; their gain in d33, 37% on 6 changes with doping (mark 50%); wurtzites' optical permittivity, 12% on 11 values (mark 10%) and 37% on 5 changes with doping (mark 50%), which misses.", "For GaN alone, the sizes were off by these amounts: static permittivity +0 to +1% (2 values); stiffness −2 to +5% (5 values); optical permittivity +1% (1 value).", "Most alloys' measured values are films' or resonators', and laboratories differ by up to about half, so that error may not all be the method's. Strained films, GaN's piezoelectric constants and hosts other than AlN, GaN and ZnO weren't checked against measurements.", "Against denser k-meshes, in three alloys, the semilocal permittivities, stiffnesses and e33 moved by 0.2% at most, and the shears' e by under 2%.", "In 8 polar cells VASP, along our DFT code's patterns of shifts, differed on average by 12.6% in the ions' part of ε33, 1.2% in e33 and 0.3% in C33.", "In 12 nitride alloys, the standard deviation between two or three quasi-random arrangements was 0 to 8% in e33, 1 to 12% in d33f and 0 to 5% in ε33."], "phases": {"wurtzite": {"static_permittivity_33": {"r²SCAN+rVV10": 13.47, "r²SCAN": 13.61, "PBEsol": 14.41, "LDA": 13.94, "HSE06": 13.13}, "static_permittivity_11": {"r²SCAN+rVV10": 11.91, "r²SCAN": 12.03, "PBEsol": 12.73, "LDA": 12.33, "HSE06": 11.51}, "optical_permittivity_33": {"r²SCAN+rVV10": 6.27, "r²SCAN": 6.25, "PBEsol": 6.92, "LDA": 6.81, "HSE06": 5.72}, "optical_permittivity_11": {"r²SCAN+rVV10": 6.11, "r²SCAN": 6.08, "PBEsol": 6.72, "LDA": 6.6, "HSE06": 5.59}, "e33_C_per_m2": {"r²SCAN+rVV10": 0.87, "r²SCAN": 0.81, "PBEsol": 0.88, "LDA": 0.95, "HSE06": 0.84}, "e31_C_per_m2": {"r²SCAN+rVV10": -0.29, "r²SCAN": -0.25, "PBEsol": -0.28, "LDA": -0.33, "HSE06": -0.24}, "e15_C_per_m2": {"r²SCAN+rVV10": -0.29, "r²SCAN": -0.26, "PBEsol": -0.28, "LDA": -0.31, "HSE06": -0.25}, "d33_pm_per_V": {"r²SCAN+rVV10": 4.6, "r²SCAN": 4.2, "PBEsol": 5.0, "LDA": 5.1, "HSE06": 4.3}, "d31_pm_per_V": {"r²SCAN+rVV10": -2.0, "r²SCAN": -1.8, "PBEsol": -2.1, "LDA": -2.2, "HSE06": -1.7}, "d15_pm_per_V": {"r²SCAN+rVV10": -4.3, "r²SCAN": -3.8, "PBEsol": -4.3, "LDA": -4.6, "HSE06": -3.5}, "d33f_pm_per_V": {"r²SCAN+rVV10": 3.15, "r²SCAN": 2.97, "PBEsol": 3.39, "LDA": 3.39, "HSE06": 3.06}, "e31f_C_per_m2": {"r²SCAN+rVV10": -0.62, "r²SCAN": -0.54, "PBEsol": -0.62, "LDA": -0.69, "HSE06": -0.54}, "thickness_coupling_kt2_percent": {"r²SCAN+rVV10": 2.3, "r²SCAN": 2.0, "PBEsol": 2.3, "LDA": 2.5, "HSE06": 2.2}, "C33_GPa": {"r²SCAN+rVV10": 277, "r²SCAN": 273, "PBEsol": 261, "LDA": 279, "HSE06": 276}, "C11_GPa": {"r²SCAN+rVV10": 260, "r²SCAN": 258, "PBEsol": 247, "LDA": 263, "HSE06": 265}, "C12_GPa": {"r²SCAN+rVV10": 128, "r²SCAN": 123, "PBEsol": 121, "LDA": 131, "HSE06": 124}, "C13_GPa": {"r²SCAN+rVV10": 103, "r²SCAN": 99, "PBEsol": 98, "LDA": 107, "HSE06": 100}, "C44_GPa": {"r²SCAN+rVV10": 68, "r²SCAN": 69, "PBEsol": 65, "LDA": 67, "HSE06": 72}, "sound_speed_along_c_km_per_s": {"r²SCAN+rVV10": 7.13, "r²SCAN": 7.09, "PBEsol": 6.93, "LDA": 7.07, "HSE06": 7.13}, "gap_eV": {"r²SCAN+rVV10": 1.39, "r²SCAN": 1.4, "PBEsol": 1.11, "LDA": 1.14, "HSE06": 2.31}, "lattice_constants_A": {"r²SCAN+rVV10": [3.295, 5.273], "r²SCAN": [3.303, 5.287], "PBEsol": [3.297, 5.276], "LDA": [3.266, 5.227], "HSE06": [3.302, 5.278]}, "what_explains_them_in_r²SCAN+rVV10": {"c_over_a": 1.601, "mean_u": 0.3812, "least_and_most_buckling_of_a_column_A": [0.2, 0.78], "volume_per_cation_site_A3": 24.79, "density_g_per_cm3": 5.576, "by_element": {"Ga": {"coordination": 3.9, "bond_A": 1.956, "bader_charge_e": 1.64, "born_charge_11_33_e": [2.74, 2.84], "shift_against_N_pm_per_MV_per_cm": 0.32, "shift_against_N_pm_per_percent_of_strain": 0.67}, "Ti": {"coordination": 3.9, "bond_A": 1.938, "bader_charge_e": 2.03, "born_charge_11_33_e": [3.47, 3.76], "shift_against_N_pm_per_MV_per_cm": 0.31, "shift_against_N_pm_per_percent_of_strain": 1.31}, "Sr": {"coordination": 4.1, "bond_A": 2.398, "bader_charge_e": 1.44, "born_charge_11_33_e": [2.32, 2.39], "shift_against_N_pm_per_MV_per_cm": 0.36, "shift_against_N_pm_per_percent_of_strain": 2.46}, "N": {"coordination": 3.5, "bond_A": 1.957, "bader_charge_e": -1.66, "born_charge_11_33_e": [-2.78, -2.9]}}, "largest_shear_stress_that_the_held_shape_leaves_GPa": 1.0, "effective_polar_frequency_11_33_per_cm": [487, 457], "ions'_part_of_the_permittivity_33": {"linear": 7.19, "between fields of ±1 MV/cm": 7.2}, "with_the_ions_clamped": {"e33_C_per_m2": -0.89, "C33_GPa": 380}, "ions'_part_of_e33_C_per_m2": {"linear": 1.76, "between strains of ±0.5%": 1.76}}}}, "changes": {"from": "GaN, stress-free", "the wurtzite phase's static permittivity along c": {"r²SCAN+rVV10": 2.93, "r²SCAN": 2.98, "PBEsol": 3.22, "LDA": 3.24, "HSE06": 2.85, "methods_agree_on_the_sign": "yes"}, "the wurtzite phase's e33, in C/m²": {"r²SCAN+rVV10": 0.08, "r²SCAN": 0.08, "PBEsol": 0.13, "LDA": 0.14, "HSE06": 0.07, "methods_agree_on_the_sign": "yes"}, "the wurtzite phase's d33 with its plane clamped, in pm/V": {"r²SCAN+rVV10": 1.19, "r²SCAN": 1.15, "PBEsol": 1.43, "LDA": 1.41, "HSE06": 1.14, "methods_agree_on_the_sign": "yes"}, "the wurtzite phase's thickness coupling kt², in %": {"r²SCAN+rVV10": 0.7, "r²SCAN": 0.6, "PBEsol": 0.8, "LDA": 0.8, "HSE06": 0.6, "methods_agree_on_the_sign": "yes"}, "the wurtzite phase's C33, in GPa": {"r²SCAN+rVV10": -127, "r²SCAN": -126, "PBEsol": -121, "LDA": -130, "HSE06": -125, "methods_agree_on_the_sign": "yes"}}, "r²SCAN+rVV10_structure_of_the_wurtzite_phase": {"cell_A": [[9.884, 0.0, 0.0], [0.0, 11.413, 0.0], [0.0, 0.0, 10.547]], "fractional_positions": {"Ga": "0.9969 0.9939 0.9983; 0.1617 0.2578 0.0029; 0.0001 0.1637 0.2492; 0.1572 0.4114 0.2537; 0.9968 0.9993 0.5018; 0.1550 0.2613 0.4977; 0.9931 0.1698 0.7464; 0.1532 0.4202 0.7419; 0.9998 0.4982 0.9962; 0.9926 0.6649 0.2566; 0.1600 0.9215 0.2584; 0.9937 0.5023 0.5046; 0.1506 0.7497 0.4971; 0.9911 0.6662 0.7460; 0.1537 0.9057 0.7475; 0.3309 0.1754 0.2555; 0.5046 0.4147 0.2582; 0.5074 0.2557 0.4924; 0.3249 0.4945 0.0216; 0.5119 0.7334 0.0076; 0.5094 0.9223 0.2625; 0.5142 0.7459 0.4932; 0.5121 0.8970 0.7440; 0.8360 0.2540 0.9935; 0.6715 0.1620 0.2568; 0.6745 0.9973 0.5051; 0.8353 0.2447 0.5003; 0.6706 0.1705 0.7385; 0.8380 0.4154 0.7463; 0.6777 0.4986 0.0038; 0.8365 0.7478 0.9942; 0.8344 0.9210 0.2572; 0.6777 0.5010 0.4997; 0.8371 0.7538 0.5027; 0.6820 0.6660 0.7445; 0.8420 0.9146 0.7466", "Ti": "0.1521 0.7416 0.0148; 0.5056 0.2687 0.0153; 0.3312 0.6672 0.2372; 0.3239 0.4995 0.4818; 0.8379 0.4122 0.2492; 0.6747 0.6670 0.2495", "Sr": "0.3340 0.9947 0.9942; 0.3355 0.0050 0.4944; 0.3229 0.1607 0.7447; 0.4987 0.4199 0.7502; 0.3325 0.6858 0.7655; 0.6666 0.0060 0.9808", "N": "0.9983 0.0013 0.1859; 0.1593 0.2517 0.1890; 0.9988 0.1646 0.4348; 0.1491 0.4242 0.4336; 0.0016 0.0065 0.6887; 0.1302 0.2674 0.6770; 0.0013 0.1643 0.9382; 0.1655 0.4218 0.9387; 0.9967 0.4995 0.1877; 0.1571 0.7494 0.2004; 0.9904 0.6608 0.4377; 0.1345 0.9031 0.4327; 0.9940 0.5042 0.6897; 0.1313 0.7545 0.6750; 0.9977 0.6580 0.9394; 0.1392 0.8863 0.9396; 0.3347 0.0022 0.2301; 0.5084 0.2510 0.2030; 0.3283 0.2135 0.4322; 0.5105 0.4277 0.4423; 0.3323 0.9544 0.7198; 0.5203 0.2350 0.6644; 0.3428 0.2099 0.9665; 0.4997 0.4331 0.9850; 0.3290 0.4951 0.2130; 0.5075 0.7452 0.1992; 0.3304 0.6713 0.4255; 0.5337 0.9005 0.4375; 0.2982 0.4961 0.6493; 0.5357 0.7436 0.6685; 0.3246 0.6631 0.0058; 0.5049 0.8694 0.9213; 0.6714 0.0008 0.2073; 0.8348 0.2513 0.1866; 0.6730 0.1646 0.4388; 0.8369 0.4110 0.4307; 0.6752 0.9991 0.6963; 0.8340 0.2521 0.6855; 0.6614 0.2116 0.9234; 0.8392 0.4172 0.9388; 0.6768 0.4998 0.1970; 0.8339 0.7514 0.1886; 0.6810 0.6619 0.4271; 0.8364 0.9163 0.4434; 0.6999 0.5113 0.6771; 0.8364 0.7535 0.6870; 0.6768 0.6558 0.9409; 0.8576 0.9001 0.9277"}}, "run_times": ["one phase's search with PET-MAD, and its r²SCAN+rVV10 relaxations in our DFT code, 2 runs (96 atoms): 157 s each on 8 vCPUs (AMD EPYC).", "r²SCAN+rVV10 relaxations and responses to fields and strains, for 1 phase, in our DFT code (96 atoms): 3,656 s on 16 vCPUs (AMD EPYC).", "the phases relaxed again in r²SCAN, in our DFT code, with steps from PET-MAD (96 atoms): 179 s on 8 vCPUs (Intel Xeon).", "r²SCAN relaxations and responses to fields and strains, for 1 phase, in our DFT code (96 atoms): 3,409 s on 16 vCPUs (AMD EPYC).", "the phases relaxed again in PBEsol, in our DFT code, with steps from PET-MAD (96 atoms): 31 s on 8 vCPUs (AMD EPYC).", "PBEsol relaxations and responses to fields and strains, for 1 phase, in our DFT code (96 atoms): 1,830 s on 16 vCPUs (Intel Xeon).", "the phases relaxed again in LDA, in our DFT code, with steps from PET-MAD (96 atoms): 40 s on 8 vCPUs (AMD EPYC).", "LDA relaxations and responses to fields and strains, for 1 phase, in our DFT code (96 atoms): 2,752 s on 16 vCPUs (Intel Xeon).", "HSE06 relaxations and responses to fields and strains, for 1 phase, in our DFT code (96 atoms): 8,883 s on 16 vCPUs (AMD EPYC)."]}